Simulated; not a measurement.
{"formula": "La2CoAuC", "space_group": "P4/mmm", "property": "Mössbauer parameters", "of": {"nucleus": "197Au"}, "method": {"name": "r²SCAN", "program": "dft", "known_error": "Those of linear gold(I) were 11 to 38% too small, and those of square-planar gold(III) up to 1.9 mm/s off, most of all where the measured one is near zero. These runs use the DFT code's usual PAW data, as the ground state did."}, "notes": ["The hyperfine field rests on the calculated magnetic order, leaves out its orbital and dipolar parts, which can be as large, and isn't given as a value. It has hardly been tested at this nucleus, and may be several times off.", "Spin–orbit coupling is left out, which can move the gradients at and beside Au. In our tests it moved some heavy elements' by next to nothing, and Bi's in Bi₂Se₃ by over half.", "The gradients are those of the magnetic state, whose order, uneven filling of the orbitals or slight distortion can give a site a gradient or an asymmetry that the structure's symmetry forbids.", "The line was fitted to shifts from −1.47 to +2.45 mm/s, so one outside that range may be further off.", "The remaining notes are on the crystal's structure and ground state.", "r²SCAN puts the magnetic metals Cr, Fe and Co too low in energy beside many of their compounds, so one that has been made can seem unstable, most of all where that element is among its competing phases.", "r²SCAN can give a metal moments that are too large, or that the real one lacks, and can choose the wrong order."], "structure": {"cell": {"a": 5.383, "c": 3.655}, "sites": [["La", "2e", 0, 0.5, 0.5], ["Co", "1a", 0, 0, 0], ["Au", "1c", 0.5, 0.5, 0], ["C", "1b", 0, 0, 0.5]], "relaxed_in": "r²SCAN", "starting_structure": "a calculated one from the Alexandria database"}, "values": {"sites": {"Au": {"isomer_shift_mm_per_s": null, "quadrupole_splitting_mm_per_s": -0.12, "Vzz_1e21_V_per_m2": -1.11, "asymmetry": 0, "Vzz_axis": "along c", "contact_hyperfine_field_T": null}}}, "ground_state": {"method": "r²SCAN", "program": "dft", "energy_above_hull_meV_per_atom": 21, "magnetic_order": "antiferromagnetic"}, "notes_on_the_results": {"notes": ["The parameters are for atoms at rest. Velocities are for the γ ray of 77.3 keV. The splitting has the sign of eQVzz, for the ground level's tabulated quadrupole moment Q of +547 mb (Stone, IAEA, INDC(NDS)-0833, 2021).", "At Au the isomer shift comes out as +7.00 mm/s.", "At Au, a coarser mesh of k-points changes the quadrupole splitting by 0.01 mm/s.", "At Au the calculation gives a contact hyperfine field of size 10.3 T.", "By Löwdin's projections in the DFT code, Au's d orbitals hold 9.62 electrons, and dxy + dx²−y² − (dxz + dyz)/2 − dz² is +0.01, with z along the axis of Vzz. These counts move charge from anions to cations, so they compare only between sites with like neighbours, and to about 0.03 electron. A positive imbalance makes Vzz more positive, but uneven p orbitals, which aren't counted, often outweigh it.", "The isomer shift is against a source in Pt, from the density at the nucleus by a straight line that is fitted to the measured shifts of 12 sites. It misses those by nearly a fifth of their range, so the shift isn't given as a value."]}, "run_times": {"this_property": ["r²SCAN single point with electric field gradients (10 atoms, 1,936 k-points, spin-polarised): 1.7 min on 16 vCPUs (Intel Xeon).", "r²SCAN single point with electric field gradients on a coarser k-mesh as a check (10 atoms, 864 k-points, spin-polarised): 3.9 min on 4 vCPUs (Intel Xeon).", "r²SCAN single point (10 atoms, 512 k-points, spin-polarised): 33 s on 16 vCPUs (AMD EPYC).", "Together these used 52 vCPU-minutes."]}}